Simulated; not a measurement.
{"formula": "Ru2GaB", "space_group": "Cmcm", "property": "plasma frequency and Fermi velocity", "method": {"name": "r²SCAN", "program": "The DFT code and BoltzTraP2 26.3.1", "known_error": "In our tests on 28 metals, its plasma frequencies missed the measured ones by 13% in the median and were mostly too high, most of all in the magnets Fe and FeSn, at 1.7 and 2.6 times the measured."}, "notes": ["BoltzTraP2 interpolated the bands from 382 irreducible k-points. The sums over the Fermi surface are at 300 K, without spin–orbit coupling. The plasma frequency is Drude's, unscreened. All electrons are taken to have one mean free path λ, which isn't calculated. Correlations that make electrons heavier are left out."], "structure": {"cell": {"a": 2.952, "b": 10.753, "c": 5.954}, "sites": [["Ru", "8f", 0, 0.1426, 0.003], ["Ga", "4c", 0, 0.4938, 0.25], ["B", "4c", 0, 0.7133, 0.25]], "relaxed_in": "r²SCAN", "starting_structure": "a calculated one from the Open Quantum Materials Database"}, "values": {"plasma_frequency_eV": 4.62, "rms_fermi_velocity_1e5_m_per_s": 5.61, "resistivity_times_mean_free_path_1e-16_ohm_m2": 14.6, "lowest_plasma_frequency_eV": 3.2, "highest_plasma_frequency_eV": 5.6, "resistivity_times_mean_free_path_along_best_axis_1e-16_ohm_m2": 10.5, "resistivity_times_mean_free_path_along_worst_axis_1e-16_ohm_m2": 20.1}, "ground_state": {"method": "r²SCAN", "program": "dft", "energy_above_hull_meV_per_atom": 0, "magnetic_order": "none"}, "notes_on_the_results": {"notes": ["The plasma frequency is 5.60 eV along a, 4.74 along c and 3.20 along b, with a root mean square of 4.62. On their own k-mesh, these sums have 0.31 states per eV and atom at the Fermi level.", "The resistivity times λ is 10.5 × 10⁻¹⁶ Ω m² along a, 16.6 along c and 20.1 along b, with a harmonic mean of 14.6."]}, "run_times": {"this_property": ["r²SCAN single point with band energies (8 atoms, 540 k-points, bands at 168 k-points): 17 s on 4 vCPUs (AMD EPYC).", "r²SCAN single point with band energies, 2 runs (8 atoms, 540 k-points): 7 s (bands at 382 k-points) and 9 s (bands at 320 k-points) on 16 vCPUs (AMD EPYC).", "BoltzTraP2, band interpolation and Boltzmann transport, 2 runs (8 atoms, 5 bands): 7 s (168 irreducible k-points) and 12 s (382 irreducible k-points) on 4 vCPUs.", "Together these used 6.7 vCPU-minutes."]}}